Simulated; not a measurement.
{"formula": "Mn2Ni9Zn", "space_group": "P4/mmm", "property": "magnetic moments under pressure", "method": {"name": "r²SCAN, from cells of slightly less and more volume with the shape and atoms relaxed, at 0 K", "program": "dft", "known_error": "In our tests of r²SCAN on three strongly magnetic metals, the net moment's fall with pressure was within 12% of the measured one in two of them, but three times too small in YFe₂, and in 29 crystals whose d ln m/d ln V was 1 or more, another meta-GGA found no magnetic order in half, and typically differed by a factor of two in the rest."}, "notes": ["The remaining notes are on the crystal's structure and ground state.", "r²SCAN can give a metal moments that are too large, or that the real one lacks, and can choose the wrong order."], "values": {"log_moment_slope_with_log_volume": 0.67, "hydrostatic_bulk_modulus_GPa": 189}, "structure": {"cell": {"a": 3.549, "c": 10.574}, "sites": [["Mn", "2g", 0, 0, 0.332], ["Ni", "1c", 0.5, 0.5, 0], ["Ni", "2e", 0, 0.5, 0.5], ["Ni", "2h", 0.5, 0.5, 0.3324], ["Ni", "4i", 0, 0.5, 0.1655], ["Zn", "1a", 0, 0, 0]], "relaxed_in": "r²SCAN", "starting_structure": "a calculated one from the Alexandria database"}, "ground_state": {"method": "r²SCAN", "program": "dft", "energy_above_hull_meV_per_atom": 9, "magnetic_order": "ferromagnetic"}, "notes_on_the_results": {"notes": ["With 2% less and more volume (steps of 0.02 in ln V), and the shape and atoms relaxed, in the same magnetic order, the pressure changes by +3.99 and −3.58 GPa, which is a bulk modulus of 189 GPa. Each 1% of volume changes a by 0.33% and c by 0.35%.", "The integral of the spin density's size, which is 1.19 μB per atom, changes by −1.26% when squeezed and by +1.44% when stretched, so d ln m/d ln V is 0.67. The net moment changes by −0.128 and +0.157 μB per formula unit."]}, "run_times": {"this_property": ["r²SCAN relaxation in a fixed cell, 5 runs (12 atoms, 726 k-points, spin-polarised): from 17 s (3 steps) to 36 s (2 steps) on 16 vCPUs, summing to 2.2 min."]}}